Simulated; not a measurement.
{"formula": "La6Au2N", "space_group": "P2_1/c", "property": "magnetic ground state among collinear orders", "method": {"name": "r²SCAN", "program": "dft", "known_error": "On metals with no moment on V to Ni or in an f shell in our tests, it told rightly whether a magnet has a net moment or is an antiferromagnet in 4 of 7, gave moments to 7 of 18 that have no magnetic order, and made weak magnets' moments several times too large. Its competing phases and elements may have used any of our builds. Put on one zero, their energies agreed within 0.13 meV per atom in nine of ten, but about one magnetic run in fifty ended in another state."}, "notes": ["The moments are spins alone, and a site's is that within a sphere whose radius is about 0.4 of its atom's shortest bond.", "A label such as La1 counts that element's sites, in the structure's order.", "The values with spin–orbit coupling rest on a further run, with no atom moved and the spins started along c. All the others leave it out.", "The polarisation is averaged over about 0.1 eV."], "caution": "Some of these results are doubtful; see the notes after them.", "values": {"magnetic_order": "ferromagnetic", "kind_of_order_is_decided_in_this_method": false, "net_moment_μB_per_formula_unit": 0.65, "magnetisation_T": 0.028, "site_moments_μB": {"La1": 0.04}, "spin_polarisation_at_fermi_level_percent": 3, "with_spin_orbit": {"net_spin_moment_μB_per_formula_unit": 0.75}, "without_it_on_the_same_k_points": {"net_spin_moment_μB_per_formula_unit": 0.82}}, "structure": {"cell": {"a": 6.861, "b": 7.472, "c": 12.498, "beta": 123.3}, "sites": [["La", "4e", 0.1129, 0.0251, 0.2366], ["La", "4e", 0.2301, 0.706, 0.0563], ["La", "4e", 0.3635, 0.1781, 0.0554], ["Au", "4e", 0.3025, 0.0956, 0.7445], ["N", "2a", 0, 0, 0]], "relaxed_in": "r²SCAN", "starting_structure": "a calculated one from the Alexandria database"}, "ground_state": {"method": "r²SCAN", "program": "dft", "energy_above_hull_meV_per_atom": 20}, "notes_on_the_results": {"notes": ["The magnetic order is undecided, since a rougher run with opposed spins, which are slight within the atomic spheres, ended near or below parallel spins and wasn't followed up. The values are for the lowest of the other states. The pairs that N bridges at over 140° are La–N–La at 5.13 Å (180°) and 5.24 Å (180°). DFT often gives a metal weak moments that the real one lacks, so this one's may not be real.", "No state is clearly lower than this one, of those found from ten collinear starts. One rougher run, whose opposed spins are slight within the atomic spheres, ended 0.6 meV per La below parallel spins, and isn't counted among the other states."]}}